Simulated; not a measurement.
{"material": "amorphous Mg₀.₈Si₀.₂O₁.₂ on monolayer MoSe₂", "family": "amorphous insulators on monolayer channels", "design": {"channel": "MoSe2", "host": "Mg", "guest": "Si", "share": 0.2, "nitrogen": 0}, "what": "one cell of amorphous Mg₀.₈Si₀.₂O₁.₂", "formula": "Mg48O72Si12", "method": "Quenched from the melt with the learned potential PET-MAD, which also gave the vibrations, and relaxed with its cell in r²SCAN (our DFT code). The gap with vibrations is from one snapshot, so its difference from the gap at rest is noisy. A gap is at Γ. It passes over one filled level for every 20 anions, and up to as many empty ones that are spread over fewer than ten atoms. The optical permittivity is from r²SCAN in VASP.", "check_against_measurements": {"summary": "This method failed its check, against 20 barriers for holes by photoemission on MoS₂ and WS₂ of one or more layers. A change of insulator was 1.31 eV off (root mean square), where 0.5 was allowed and predicting no change gives 1.28. The values were 1.0 eV off, and the worst, one each of TiO₂ and ZnO, 2.5 eV. Three changes of channel on silica were 0.95 eV off, against 0.57. Six conduction edges by internal photoemission were from 0.4 eV too low to 1.4 eV too high. These figures are from before hydrogen was tethered to the anions in the melt. The channel's gap, which the barrier for electrons subtracts, is unchecked, as are the density, the permittivity and the bonds.", "properties": {}}, "caveats": ["By our own rule, a cell is partly crystallised if its cations' strongest Bragg peak is over half a perfect crystal's. Glassy ones have 0.15 to 0.4 of it, and some lie between.", "The hybrid's gaps of these glasses can miss those of real films by about 2 eV either way. Silica's is 9.9 eV against a measured 8.9 (Afanas'ev and Stesmans, 2000)."], "quench_ps": 14.7, "partly_crystallised": false, "density_g_cm3": 2.852, "optical_permittivity_zz": 2.692, "gap_ev": {"r2scan": 3.777, "hse06": 4.811, "dielectric_dependent_pbe0": 6.715, "dielectric_dependent_pbe0_with_vibrations": 6.62}, "cations": {"Mg": {"anions_around": 4.562, "median_bond_angstrom": 2.011}, "Si": {"anions_around": 4.0, "median_bond_angstrom": 1.633}}, "largest_force_left_ev_angstrom": 0.027, "structure_from_learned_potential": {"lattice_angstrom": [[11.571, 0.0, 0.0], [0.0, 11.571, 0.0], [0.0, 0.0, 11.571]], "sites_fractional": [["Mg", 0.5071, 0.2444, 0.3104], ["Mg", 0.2814, 0.3116, 0.1901], ["Mg", 0.9244, 0.2916, 0.7437], ["O", 0.8091, 0.093, 0.1624], ["O", 0.9877, 0.077, 0.5027], ["Mg", 0.1535, 0.9174, 0.9736], ["Mg", 0.6736, 0.5057, 0.3116], ["Mg", 0.0832, 0.768, 0.2648], ["Mg", 0.6383, 0.3297, 0.8802], ["O", 0.1896, 0.8716, 0.7953], ["O", 0.8568, 0.6157, 0.0185], ["Mg", 0.9126, 0.875, 0.8577], ["O", 0.9035, 0.5741, 0.8026], ["O", 0.6734, 0.5892, 0.8092], ["O", 0.4203, 0.5947, 0.736], ["O", 0.5926, 0.3682, 0.3857], ["O", 0.2017, 0.0376, 0.4463], ["O", 0.3428, 0.919, 0.6232], ["Mg", 0.8495, 0.6128, 0.5108], ["Si", 0.2915, 0.5322, 0.7244], ["Mg", 0.2643, 0.3466, 0.4283], ["O", 0.9006, 0.1219, 0.7616], ["Mg", 0.7261, 0.6772, 0.9407], ["O", 0.9956, 0.3999, 0.2356], ["O", 0.2522, 0.6935, 0.2802], ["Mg", 0.4661, 0.1372, 0.8002], ["Si", 0.5904, 0.6765, 0.1807], ["O", 0.7688, 0.3822, 0.2061], ["O", 0.1328, 0.8638, 0.1349], ["Si", 0.9631, 0.6085, 0.9276], ["O", 0.3743, 0.9948, 0.8281], ["Si", 0.426, 0.9027, 0.9281], ["O", 0.1814, 0.0898, 0.9492], ["Mg", 0.9631, 0.8077, 0.5383], ["Si", 0.0707, 0.0067, 0.4063], ["Si", 0.8713, 0.3827, 0.3001], ["Mg", 0.284, 0.8752, 0.4466], ["Mg", 0.2779, 0.0987, 0.2998], ["O", 0.2039, 0.6253, 0.7856], ["O", 0.5801, 0.7472, 0.629], ["Mg", 0.8267, 0.1299, 0.4546], ["Mg", 0.5019, 0.9924, 0.5798], ["O", 0.528, 0.4464, 0.9376], ["O", 0.6115, 0.2089, 0.7735], ["Mg", 0.2679, 0.6013, 0.4384], ["Mg", 0.4776, 0.6116, 0.9097], ["O", 0.9692, 0.2394, 0.0592], ["O", 0.6542, 0.9715, 0.6649], ["O", 0.578, 0.5799, 0.4477], ["Mg", 0.7811, 0.8304, 0.3144], ["Mg", 0.0489, 0.2575, 0.477], ["Mg", 0.0091, 0.1338, 0.9222], ["O", 0.5192, 0.4185, 0.5922], ["Mg", 0.5014, 0.7322, 0.4324], ["Si", 0.7101, 0.0394, 0.2411], ["Mg", 0.8006, 0.3696, 0.5361], ["O", 0.3737, 0.2073, 0.3996], ["Mg", 0.6314, 0.8371, 0.7667], ["O", 0.3164, 0.1309, 0.1341], ["O", 0.7479, 0.8364, 0.8916], ["Mg", 0.5721, 0.4008, 0.0959], ["O", 0.3257, 0.8558, 0.0105], ["O", 0.242, 0.5198, 0.5951], ["Mg", 0.2956, 0.1448, 0.5447], ["O", 0.0608, 0.2829, 0.8349], ["O", 0.8985, 0.2612, 0.3679], ["Mg", 0.9795, 0.9502, 0.1407], ["O", 0.3808, 0.4708, 0.3998], ["O", 0.7598, 0.0059, 0.3694], ["Mg", 0.0273, 0.2111, 0.2203], ["Mg", 0.408, 0.7545, 0.6661], ["O", 0.1662, 0.2501, 0.3097], ["Mg", 0.0194, 0.0368, 0.6739], ["Mg", 0.5804, 0.5763, 0.6498], ["O", 0.2267, 0.3067, 0.0265], ["O", 0.4834, 0.7992, 0.849], ["O", 0.5489, 0.8973, 0.446], ["Si", 0.2677, 0.9679, 0.7343], ["O", 0.7191, 0.6675, 0.2442], ["O", 0.4988, 0.7537, 0.2523], ["O", 0.0619, 0.5237, 0.974], ["O", 0.6709, 0.9098, 0.1952], ["Mg", 0.1923, 0.2772, 0.733], ["O", 0.1916, 0.2774, 0.5643], ["O", 0.0362, 0.0486, 0.2777], ["O", 0.9141, 0.8175, 0.219], ["O", 0.3511, 0.7289, 0.5053], ["O", 0.9826, 0.9732, 0.9709], ["O", 0.6478, 0.2578, 0.0309], ["Mg", 0.8799, 0.6615, 0.1765], ["Mg", 0.6579, 0.8886, 0.0282], ["O", 0.1298, 0.481, 0.4074], ["O", 0.9623, 0.3613, 0.5907], ["Mg", 0.7366, 0.1139, 0.7113], ["Mg", 0.5107, 0.9305, 0.2857], ["Mg", 0.1973, 0.6294, 0.9535], ["O", 0.8305, 0.4791, 0.3967], ["O", 0.7333, 0.2164, 0.5655], ["O", 0.5823, 0.1038, 0.2428], ["Mg", 0.6831, 0.8576, 0.5408], ["Mg", 0.5063, 0.1627, 0.077], ["O", 0.0038, 0.6494, 0.581], ["O", 0.3943, 0.2058, 0.9355], ["O", 0.5454, 0.5429, 0.1891], ["O", 0.4422, 0.1411, 0.63], ["O", 0.3457, 0.9407, 0.2981], ["Si", 0.7829, 0.5133, 0.7619], ["O", 0.1949, 0.0823, 0.6964], ["Si", 0.0972, 0.497, 0.2711], ["Si", 0.2745, 0.1729, 0.007], ["O", 0.0221, 0.6119, 0.2487], ["Mg", 0.0848, 0.7394, 0.7343], ["Mg", 0.3635, 0.3964, 0.9474], ["O", 0.7873, 0.3812, 0.8057], ["O", 0.0724, 0.8652, 0.4204], ["Mg", 0.5671, 0.257, 0.6145], ["O", 0.8102, 0.7731, 0.4732], ["O", 0.3422, 0.5744, 0.0126], ["Mg", 0.0747, 0.4954, 0.5709], ["O", 0.0235, 0.7325, 0.9012], ["Mg", 0.2926, 0.8345, 0.1798], ["Mg", 0.8006, 0.2444, 0.0918], ["Mg", 0.0704, 0.3569, 0.9853], ["O", 0.5235, 0.9836, 0.9914], ["O", 0.2126, 0.4684, 0.1993], ["Mg", 0.3463, 0.575, 0.1874], ["O", 0.9731, 0.8746, 0.6925], ["O", 0.7609, 0.5176, 0.6223], ["O", 0.2912, 0.4076, 0.7911], ["O", 0.6018, 0.7162, 0.0456], ["O", 0.4502, 0.3128, 0.166], ["Si", 0.5079, 0.4562, 0.4573]]}, "structure_after_r2scan": {"lattice_angstrom": [[11.494, 0.213, 0.016], [0.213, 11.656, 0.029], [0.016, 0.029, 11.546]], "sites_fractional": [["Mg", 0.506, 0.2501, 0.3099], ["Mg", 0.2792, 0.3129, 0.1917], ["Mg", 0.9233, 0.2898, 0.7402], ["O", 0.8068, 0.0818, 0.1513], ["O", 0.9852, 0.0783, 0.5021], ["Mg", 0.1595, 0.9211, 0.9772], ["Mg", 0.6718, 0.5088, 0.3107], ["Mg", 0.0835, 0.7684, 0.2632], ["Mg", 0.6377, 0.3269, 0.8785], ["O", 0.1933, 0.8695, 0.7969], ["O", 0.8568, 0.6164, 0.0202], ["Mg", 0.9153, 0.8745, 0.858], ["O", 0.9007, 0.5694, 0.8037], ["O", 0.6696, 0.5915, 0.811], ["O", 0.4216, 0.5918, 0.7334], ["O", 0.5954, 0.3696, 0.382], ["O", 0.2003, 0.0407, 0.4485], ["O", 0.3429, 0.9202, 0.6231], ["Mg", 0.854, 0.6101, 0.5094], ["Si", 0.2945, 0.5294, 0.7232], ["Mg", 0.2654, 0.349, 0.4336], ["O", 0.9011, 0.1227, 0.762], ["Mg", 0.7249, 0.6779, 0.9402], ["O", 0.9944, 0.4047, 0.2331], ["O", 0.2532, 0.692, 0.2819], ["Mg", 0.4723, 0.1288, 0.8051], ["Si", 0.5894, 0.6801, 0.1808], ["O", 0.7667, 0.3846, 0.2015], ["O", 0.1336, 0.8622, 0.1345], ["Si", 0.9615, 0.6061, 0.9264], ["O", 0.3729, 0.9944, 0.8279], ["Si", 0.4296, 0.9027, 0.9272], ["O", 0.1843, 0.0915, 0.9554], ["Mg", 0.9652, 0.8052, 0.5368], ["Si", 0.0707, 0.0084, 0.4065], ["Si", 0.8696, 0.3839, 0.2958], ["Mg", 0.2799, 0.8758, 0.4484], ["Mg", 0.2803, 0.101, 0.3031], ["O", 0.2056, 0.6238, 0.7846], ["O", 0.5791, 0.7475, 0.6279], ["Mg", 0.8259, 0.133, 0.4489], ["Mg", 0.5008, 0.9913, 0.5803], ["O", 0.5286, 0.4453, 0.9382], ["O", 0.6123, 0.2056, 0.7746], ["Mg", 0.2672, 0.603, 0.4398], ["Mg", 0.4767, 0.608, 0.9063], ["O", 0.969, 0.2369, 0.0612], ["O", 0.6545, 0.9691, 0.6664], ["O", 0.5739, 0.5792, 0.4487], ["Mg", 0.7795, 0.8318, 0.3154], ["Mg", 0.0497, 0.2587, 0.4749], ["Mg", 0.0104, 0.1334, 0.9206], ["O", 0.5221, 0.4165, 0.5912], ["Mg", 0.5, 0.7352, 0.4346], ["Si", 0.7088, 0.0388, 0.2376], ["Mg", 0.7925, 0.3709, 0.5361], ["O", 0.3761, 0.2073, 0.4028], ["Mg", 0.6304, 0.8344, 0.7675], ["O", 0.3233, 0.135, 0.1378], ["O", 0.7508, 0.8344, 0.8899], ["Mg", 0.5761, 0.4028, 0.0972], ["O", 0.3335, 0.8634, 0.0167], ["O", 0.2454, 0.5159, 0.594], ["Mg", 0.2936, 0.1444, 0.5475], ["O", 0.0587, 0.2831, 0.8348], ["O", 0.8988, 0.2598, 0.3587], ["Mg", 0.9759, 0.9527, 0.1391], ["O", 0.3807, 0.4694, 0.3982], ["O", 0.7618, 0.0095, 0.3657], ["Mg", 0.0299, 0.2115, 0.221], ["Mg", 0.4056, 0.7544, 0.6692], ["O", 0.1659, 0.2508, 0.3124], ["Mg", 0.0179, 0.035, 0.6724], ["Mg", 0.5801, 0.5772, 0.6449], ["O", 0.2246, 0.3066, 0.0281], ["O", 0.4814, 0.7959, 0.8471], ["O", 0.551, 0.898, 0.4452], ["Si", 0.2668, 0.9672, 0.7357], ["O", 0.7179, 0.6688, 0.2466], ["O", 0.4966, 0.7577, 0.2535], ["O", 0.063, 0.5204, 0.9728], ["O", 0.6666, 0.9111, 0.197], ["Mg", 0.1947, 0.2778, 0.7378], ["O", 0.1896, 0.28, 0.5681], ["O", 0.0369, 0.0496, 0.2771], ["O", 0.9115, 0.82, 0.2162], ["O", 0.3482, 0.7291, 0.508], ["O", 0.9862, 0.9734, 0.9674], ["O", 0.6484, 0.2569, 0.0308], ["Mg", 0.8798, 0.6649, 0.1769], ["Mg", 0.6647, 0.8904, 0.029], ["O", 0.1285, 0.478, 0.4092], ["O", 0.9575, 0.3611, 0.5868], ["Mg", 0.7384, 0.1105, 0.7094], ["Mg", 0.5085, 0.931, 0.2856], ["Mg", 0.1937, 0.6257, 0.9523], ["O", 0.8278, 0.4776, 0.3949], ["O", 0.7318, 0.2163, 0.5634], ["O", 0.5822, 0.1097, 0.2397], ["Mg", 0.6833, 0.8543, 0.5427], ["Mg", 0.5081, 0.169, 0.0782], ["O", 0.0068, 0.647, 0.5812], ["O", 0.3958, 0.2045, 0.9365], ["O", 0.5453, 0.5481, 0.1872], ["O", 0.4402, 0.1393, 0.6346], ["O", 0.3428, 0.9406, 0.3007], ["Si", 0.78, 0.5136, 0.7621], ["O", 0.1895, 0.0808, 0.6985], ["Si", 0.0949, 0.497, 0.2734], ["Si", 0.2769, 0.1737, 0.0099], ["O", 0.0205, 0.615, 0.2551], ["Mg", 0.0872, 0.7393, 0.7339], ["Mg", 0.3645, 0.3964, 0.9523], ["O", 0.7837, 0.3811, 0.8022], ["O", 0.0762, 0.8676, 0.4217], ["Mg", 0.5633, 0.2533, 0.6166], ["O", 0.8123, 0.7715, 0.4723], ["O", 0.3412, 0.5744, 0.0129], ["Mg", 0.0766, 0.4898, 0.5741], ["O", 0.0204, 0.7276, 0.8979], ["Mg", 0.2959, 0.8319, 0.1834], ["Mg", 0.8007, 0.2391, 0.0923], ["Mg", 0.0655, 0.3549, 0.9856], ["O", 0.5309, 0.9832, 0.9788], ["O", 0.2112, 0.4696, 0.2002], ["Mg", 0.3462, 0.5702, 0.1881], ["O", 0.9749, 0.8741, 0.69], ["O", 0.7594, 0.5217, 0.6219], ["O", 0.2941, 0.4067, 0.7928], ["O", 0.6038, 0.7224, 0.0475], ["O", 0.4481, 0.3215, 0.1644], ["Si", 0.5086, 0.4558, 0.4566]]}, "run_times": ["r²SCAN and HSE06 on the channel in our DFT code, 2 runs (3 to 12 atoms): 10 to 58 s each on 16 vCPUs (AMD EPYC).", "melt, quench and vibrations of the glass with PET-MAD, 6 runs (132 atoms): 2,830 to 3,625 s each on 4 vCPUs (AMD EPYC).", "r²SCAN relaxation of the glass in our DFT code, 6 runs (132 atoms): 139 to 285 s each on 16 vCPUs (AMD EPYC, Intel Xeon).", "levels of the glass in our DFT code, once with HSE06 and twice with dielectric-dependent PBE0, 6 runs (132 atoms): 309 to 537 s each on 16 vCPUs (AMD EPYC, Intel Xeon).", "melt and quench of the film with PET-MAD, 16 runs (166 atoms): 2,121 to 3,254 s each on 4 vCPUs (AMD EPYC).", "relaxation of the sheet on the film with PET-MAD and D3, 16 runs (202 atoms): 334 to 892 s each on 4 vCPUs (AMD EPYC, Intel Xeon).", "r²SCAN+rVV10 relaxation of the stack in our DFT code, 16 runs (202 atoms): 70 to 158 s each on 16 vCPUs (AMD EPYC, Intel Xeon)."]}